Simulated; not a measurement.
{"formula": "Sc7BCl12", "space_group": "R3", "property": "electric field gradients and quadrupole couplings", "method": {"name": "r²SCAN", "program": "dft", "known_error": "In our tests on 74 crystals, none a known magnet or with a U, 83 quadrupole couplings lay typically 10% from the measured ones, but small ones can be far off, and in four salts with nearly degenerate d orbitals Fe's Mössbauer splittings were mostly 1.6 to 3 times too large."}, "notes": ["The gradients are for atoms at rest. Vzz is the tensor's principal value of largest size. A coupling is the size of eQVzz/h, for the isotope's tabulated quadrupole moment Q (Stone, IAEA, INDC(NDS)-0833, 2021). A site's number counts its element's sites in the structure's order.", "The gradients are those of the magnetic state, whose order, uneven filling of the orbitals or slight distortion can give a site a gradient or an asymmetry that the structure's symmetry forbids. Where it makes a site's atoms differ, the largest is given. An NQR line leaves out the hyperfine field of that order, which would split it.", "The remaining notes are on the crystal's structure and ground state.", "r²SCAN can choose the wrong magnetic order, or give one to a crystal that really has none."], "caution": "Some of these results are doubtful; see the notes after them.", "values": {"sites": {"Sc1": {"Vzz_1e21_V_per_m2": -3.02, "asymmetry": 0.0, "isotope": "45Sc", "quadrupole_coupling_size_MHz": 16.1, "highest_NQR_line_MHz": 3.44}, "Sc2": {"Vzz_1e21_V_per_m2": -3.57, "asymmetry": 0.41, "isotope": "45Sc", "quadrupole_coupling_size_MHz": 19.0, "highest_NQR_line_MHz": 4.0}, "Sc3": {"Vzz_1e21_V_per_m2": -3.44, "asymmetry": 0.43, "isotope": "45Sc", "quadrupole_coupling_size_MHz": 18.3, "highest_NQR_line_MHz": 3.85}, "B": {"Vzz_1e21_V_per_m2": 0.019, "asymmetry": 0.0, "isotope": "11B", "quadrupole_coupling_size_MHz": 0.019, "highest_NQR_line_MHz": 0.009}, "Cl1": {"Vzz_1e21_V_per_m2": -6.55, "asymmetry": 0.88, "Vzz_axis": "at 88° to its shortest bond (to Sc)", "isotope": "35Cl", "quadrupole_coupling_size_MHz": 12.9, "highest_NQR_line_MHz": 7.26}, "Cl2": {"Vzz_1e21_V_per_m2": 0.99, "asymmetry": 0.43, "Vzz_axis": "towards a neighbouring Sc", "isotope": "35Cl", "quadrupole_coupling_size_MHz": 1.95, "highest_NQR_line_MHz": 1.0}, "Cl3": {"Vzz_1e21_V_per_m2": -6.63, "asymmetry": 0.89, "Vzz_axis": "at 90° to its shortest bond (to Sc)", "isotope": "35Cl", "quadrupole_coupling_size_MHz": 13.1, "highest_NQR_line_MHz": 7.36}, "Cl4": {"Vzz_1e21_V_per_m2": 1.92, "asymmetry": 0.33, "Vzz_axis": "at 32° to its shortest bond (to Sc)", "isotope": "35Cl", "quadrupole_coupling_size_MHz": 3.78, "highest_NQR_line_MHz": 1.93}}}, "structure": {"cell": {"a": 13.091, "c": 8.915}, "sites": [["Sc", "3a", 0, 0, 0], ["Sc", "9b", 0.0445, 0.164, 0.3705], ["Sc", "9b", 0.1608, 0.1173, 0.6695], ["B", "3a", 0, 0, 0.5155], ["Cl", "9b", 0.0243, 0.5869, 0.1785], ["Cl", "9b", 0.0512, 0.1839, 0.8521], ["Cl", "9b", 0.1063, 0.3575, 0.1896], ["Cl", "9b", 0.1734, 0.1251, 0.1809]], "relaxed_in": "r²SCAN", "starting_structure": "a measured one from the Crystallography Open Database"}, "ground_state": {"method": "r²SCAN", "program": "dft", "energy_above_hull_meV_per_atom": 0, "magnetic_order": "antiferromagnetic"}, "notes_on_the_results": {"notes": ["By Löwdin's projections, Cl1's p orbital along the axis of Vzz holds 1.91 electrons, and the two across it 1.80 each on average; Cl3's p orbital along the axis of Vzz holds 1.91 electrons, and the two across it 1.80 each on average; Cl4's p orbital along the axis of Vzz holds 1.80 electrons, and the two across it 1.83 each on average. These counts move charge from anions to cations, so they compare only between sites with like neighbours, and to about 0.03 electron. In our tests an imbalance of under 0.2 electron followed the gradient poorly.", "Where the asymmetry is near 1, Vzz's sign and axis say little.", "The remaining notes are on the crystal's structure and ground state.", "The crystal's relaxation began in space group R-3 with 20 atoms in the primitive cell, and didn't keep that symmetry.", "Without a U, the gap in r²SCAN of a compound with moments on an open d shell can be several times too narrow."]}, "run_times": {"this_property": ["r²SCAN single point with electric field gradients (40 atoms, 108 k-points, spin-polarised): 89 s on 16 vCPUs (AMD EPYC).", "r²SCAN single point (40 atoms, 108 k-points, spin-polarised): 1.9 min on 16 vCPUs (AMD EPYC).", "Together these used 54 vCPU-minutes."]}}